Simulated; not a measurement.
{"formula": "Zr8Co2Rh", "space_group": "C2/m", "property": "electric field gradients and quadrupole couplings", "method": {"name": "r²SCAN", "program": "dft", "known_error": "In our tests on 74 crystals, 83 quadrupole couplings of various elements lay typically 10% from the measured ones, and within 25% four times in five, though small ones can be far off."}, "notes": ["The gradients are for atoms at rest. Vzz is the tensor's principal value of largest size. A coupling is the size of eQVzz/h, for the isotope's tabulated quadrupole moment Q (Stone, IAEA, INDC(NDS)-0833, 2021). A site's number counts its element's sites in the structure's order.", "The remaining notes are on the crystal's structure and ground state.", "r²SCAN puts the magnetic metals Cr, Fe and Co too low in energy beside many of their compounds, so one that has been made can seem unstable, most of all where that element is among its competing phases."], "caution": "Some of these results are doubtful; see the notes after them.", "values": {"sites": {"Zr1": {"Vzz_1e21_V_per_m2": -4.2, "asymmetry": 0.76, "isotope": "91Zr", "quadrupole_coupling_size_MHz": 17.9, "highest_NQR_line_MHz": 4.92}, "Zr2": {"Vzz_1e21_V_per_m2": -6.94, "asymmetry": 0.24, "isotope": "91Zr", "quadrupole_coupling_size_MHz": 29.5, "highest_NQR_line_MHz": 8.76}, "Zr3": {"Vzz_1e21_V_per_m2": -7.42, "asymmetry": 0.68, "isotope": "91Zr", "quadrupole_coupling_size_MHz": 31.6, "highest_NQR_line_MHz": 8.82}, "Zr4": {"Vzz_1e21_V_per_m2": -3.18, "asymmetry": 0.77, "isotope": "91Zr", "quadrupole_coupling_size_MHz": 13.6, "highest_NQR_line_MHz": 3.72}, "Co": {"Vzz_1e21_V_per_m2": 5.41, "asymmetry": 0.6, "Vzz_axis": "along a (towards a neighbouring Zr)", "isotope": "59Co", "quadrupole_coupling_size_MHz": 55.0, "highest_NQR_line_MHz": 11.3}, "Rh": {"Vzz_1e21_V_per_m2": -3.96, "asymmetry": 0.13}}}, "structure": {"cell": {"a": 16.637, "b": 4.648, "c": 5.999, "beta": 110.15}, "sites": [["Zr", "4i", 0.0927, 0, 0.4782], ["Zr", "4i", 0.1777, 0, 0.0135], ["Zr", "4i", 0.2997, 0, 0.6535], ["Zr", "4i", 0.4686, 0, 0.2234], ["Co", "4i", 0.3312, 0, 0.2624], ["Rh", "2a", 0, 0, 0]], "relaxed_in": "r²SCAN", "starting_structure": "a calculated one from the Alexandria database"}, "ground_state": {"method": "r²SCAN", "program": "dft", "energy_above_hull_meV_per_atom": 66, "magnetic_order": "none"}, "notes_on_the_results": {"notes": ["By Löwdin's projections, Co's d orbitals hold 7.89 electrons, and dxy + dx²−y² − (dxz + dyz)/2 − dz² is 0.00, with z along the axis of Vzz. These counts move charge from anions to cations, so they compare only between sites with like neighbours, and to about 0.03 electron. A positive imbalance makes Vzz more positive, but uneven p orbitals, which aren't counted, often outweigh it.", "At Zr1, Zr2, Zr3, Zr4 and Rh, a coarser mesh of k-points may change the gradient by up to a quarter, or by 0.04 × 10²¹ V/m² where it is small."]}, "run_times": {"this_property": ["r²SCAN single point with electric field gradients, 2 runs (11 atoms): 16 s (450 k-points) and 29 s (960 k-points) on 16 vCPUs (AMD EPYC).", "r²SCAN single point (11 atoms, 450 k-points): 24 s on 16 vCPUs (AMD EPYC).", "Together these used 18 vCPU-minutes."]}}